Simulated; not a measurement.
{"formula": "LaNi12B6", "space_group": "Cmc2_1", "property": "relaxed structure and ground state", "method": {"name": "r²SCAN+rVV10", "program": "dft", "in_general": "The crystal is relaxed with density functional theory in a plane-wave PAW code, using r²SCAN+rVV10, with spin. That is r²SCAN, a meta-GGA functional, with the nonlocal rVV10 term for dispersion forces. DFT starts from a learned potential's guess (PET-MAD or PET-OMat) where that lies near the starting structure, and from the starting structure too where the guess goes far. A few collinear magnetic orders are tried wherever a moment survives, and the relaxation keeps the starting symmetry unless such an order lowers it. All this is at 0 K, for perfectly ordered crystals, without zero-point energy, spin–orbit coupling or a Hubbard U."}, "structure": {"cell": {"a": 9.515, "b": 7.332, "c": 10.97}, "sites": [["La", "4a", 0, 0.1676, -0.0007], ["Ni", "4a", 0, 0.224, 0.3993], ["Ni", "4a", 0, 0.4298, 0.5839], ["Ni", "8b", 0.1337, 0.0126, 0.2436], ["Ni", "8b", 0.1331, 0.3286, 0.7636], ["Ni", "8b", 0.1327, 0.3416, 0.225], ["Ni", "8b", 0.1816, 0.1888, 0.5624], ["Ni", "8b", 0.1899, 0.4655, 0.4322], ["B", "4a", 0, 0.1642, 0.6677], ["B", "4a", 0, 0.486, 0.3374], ["B", "8b", 0.2058, 0.1911, 0.3779], ["B", "8b", 0.2132, 0.464, 0.6131]], "relaxed_in": "r²SCAN+rVV10", "starting_structure": "a measured one from the Crystallography Open Database", "before_relaxation": {"space_group": "Cmc2_1", "cell": {"a": 9.598, "b": 7.414, "c": 11.075}, "sites": [["La", "4a", 0, 0.1672, 0], ["Ni", "4a", 0, 0.2219, 0.3993], ["Ni", "4a", 0, 0.4324, 0.5837], ["Ni", "8b", 0.1322, 0.0126, 0.2455], ["Ni", "8b", 0.1316, 0.3267, 0.7647], ["Ni", "8b", 0.133, 0.3425, 0.225], ["Ni", "8b", 0.182, 0.1872, 0.5621], ["Ni", "8b", 0.1919, 0.4661, 0.4317], ["B", "4a", 0, 0.167, 0.667], ["B", "4a", 0, 0.486, 0.34], ["B", "8b", 0.205, 0.197, 0.376], ["B", "8b", 0.216, 0.457, 0.614]]}}, "values": {"volume_Å3_per_atom": 10.07, "density_g_per_cm3": 7.88, "formation_energy_eV_per_atom": -0.409, "cohesive_energy_eV_per_atom": 5.72, "band_gap_eV": 0.0, "magnetic_order": "none"}, "measured": ["Measured at an unlisted temperature: a = 9.598 Å, b = 7.414 Å and c = 11.075 Å (Izvestiya Akademii Nauk SSSR, Neorganicheskie Materialy 26, 2220, 1990; COD 1511616). The relaxed volume is 2.9% smaller. In the measured cell, the relaxed fractional coordinates put every atom within 0.06 Å of its measured place."], "notes_on_the_results": {"notes": ["Relaxed LaNi₁₂B₆: space group Cmc2_1, 38 atoms in the primitive cell, 10.07 Å³ per atom, 7.88 g/cm³", "Neighbours: La has 6 B at 3.05 to 3.27 Å and 18 Ni at 3.06 to 3.35 Å [5 more B at 3.54 to 3.64 Å]. Ni1 has 3 B (2 at 1.99 and 1 at 2.04 Å), 9 Ni at 2.45 to 2.63 Å and 1 La at 3.07 Å. Ni2 has 3 B (2 at 2.07 and 1 at 2.15 Å), 9 Ni at 2.46 to 2.61 Å and 1 La at 3.09 Å [1 more B at 2.74 Å]. Ni3 has 3 B (1 at 2.00, 1 at 2.05 and 1 at 2.09 Å), 8 Ni at 2.42 to 2.69 Å and 2 La at 3.18 and 3.35 Å. Ni4 has 4 B at 1.99 to 2.07 Å, 8 Ni at 2.45 to 2.59 Å and 1 La at 3.11 Å. Ni5 has 3 B (1 at 2.03, 1 at 2.06 and 1 at 2.13 Å), 9 Ni at 2.42 to 2.61 Å and 1 La at 3.06 Å. Ni6 and Ni7 have 4 B at 2.00 to 2.11 Å, 7 Ni at 2.45 to 2.69 Å and 2 La at 3.19 to 3.32 Å [more Ni from 3.30 Å]. B1, B2, B3 and B4 have 7 Ni at 1.99 to 2.15 Å and 1 La at 3.05 to 3.27 Å.", "Formation energy: −0.409 eV per atom, from double hcp La (space group P6_3/mmc), ferromagnetic fcc Ni (space group Fm-3m) and α-rhombohedral B (space group R-3m).", "Magnetism: no moments. No lower state came from starting with parallel or opposed spins.", "Band gap (r²SCAN+rVV10): none, so it is a metal. The density of states at the Fermi level, averaged over about 0.1 eV, is 0.43 per eV per atom."]}, "run_times": {"this_calculation": ["The learned potential PET-OMat, first guess at the structure, which DFT may not use (38 atoms): 15 s on 4 vCPUs (AMD EPYC).", "r²SCAN+rVV10 single point, 16 runs: from 18 s (38 atoms, 96 k-points, light settings) to 2.2 min (76 atoms, 48 k-points, spin-polarised, light settings) on 16 vCPUs, summing to 16 min.", "r²SCAN+rVV10 relaxation (38 atoms, 108 k-points, 5 steps): 40 s on 16 vCPUs (AMD EPYC).", "r²SCAN+rVV10 single point with band energies (38 atoms, 144 k-points, bands at 129 k-points): 69 s on 16 vCPUs (AMD EPYC).", "Together these used 4.7 vCPU-hours."]}}